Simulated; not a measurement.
{"formula": "C14H17N5", "space_group": "P-1", "property": "relaxed structure and formation energy", "method": {"name": "r²SCAN+rVV10", "program": "dft", "known_error": "On molecular and organic crystals with hydrogen in our tests, none with a Hubbard U, it put 14 formation energies 0.1 eV per atom below their measured enthalpies, and made volumes 5% too small, on average. Its competing phases and elements may have used any of our builds. Put on one zero, their energies agreed within 0.13 meV per atom in nine of ten, but about one magnetic run in fifty ended in another state."}, "notes": ["The hull is built from a list of measured and predicted phases of these elements, in the same method. Most of those were relaxed by a learned potential and then loosely by DFT, which in a few left the potential's cell as it was.", "The formation energy leaves out zero-point energy, which matters with so much hydrogen, and in our tests those of compounds rich in N–H bonds lay 0.06 to 0.19 eV per atom below their measured enthalpies.", "The cohesive energy is relative to free atoms, and not to free molecules.", "An organic compound can lie far above the hull and still keep, since its bonds change only over high barriers.", "The groups are judged by their atoms' distances, and leave out bonds to metals.", "A label such as C1 counts that element's sites, in the structure's order.", "The formation energy is relative to graphite, H₂ molecules and N₂ molecules.", "Our list of phases has no other structure of this formula, so none was compared.", "In a crystal of molecules, the gap in r²SCAN+rVV10 was typically 35 to 45% narrower than by G₀W₀ in our tests."], "structure": {"cell": {"a": 5.291, "b": 9.036, "c": 13.344, "alpha": 97.91, "beta": 102.33, "gamma": 95.69}, "sites": [["C", "2i", 0.0092, 0.2694, 0.2114], ["C", "2i", 0.0528, 0.2188, 0.0287], ["C", "2i", 0.1319, 0.7381, 0.9021], ["C", "2i", 0.1685, 0.5742, 0.6568], ["C", "2i", 0.2269, 0.5881, 0.9199], ["C", "2i", 0.3149, 0.8079, 0.2964], ["C", "2i", 0.3112, 0.0655, 0.7974], ["C", "2i", 0.3338, 0.8138, 0.6923], ["C", "2i", 0.3713, 0.1897, 0.4254], ["C", "2i", 0.3933, 0.2184, 0.8196], ["C", "2i", 0.3973, 0.9646, 0.3229], ["C", "2i", 0.4103, 0.9714, 0.7262], ["C", "2i", 0.4192, 0.7186, 0.2277], ["C", "2i", 0.4394, 0.734, 0.6184], ["H", "2i", 0.047, 0.7955, 0.0534], ["H", "2i", 0.0565, 0.8562, 0.5047], ["H", "2i", 0.0466, 0.4717, 0.6588], ["H", "2i", 0.099, 0.1676, 0.2229], ["H", "2i", 0.0618, 0.498, 0.902], ["H", "2i", 0.1299, 0.1141, 0.0439], ["H", "2i", 0.1672, 0.3638, 0.2338], ["H", "2i", 0.1813, 0.1354, 0.5924], ["H", "2i", 0.1635, 0.0192, 0.8335], ["H", "2i", 0.1718, 0.7611, 0.3348], ["H", "2i", 0.2192, 0.3073, 0.0427], ["H", "2i", 0.3013, 0.8259, 0.9202], ["H", "2i", 0.3084, 0.2891, 0.8722], ["H", "2i", 0.3287, 0.5933, 1.0008], ["H", "2i", 0.3332, 0.3835, 0.5199], ["H", "2i", 0.3584, 0.5977, 0.2113], ["H", "2i", 0.3598, 0.5567, 0.8705], ["N", "2i", 0.0949, 0.2085, 0.5484], ["N", "2i", 0.1582, 0.7084, 0.716], ["N", "2i", 0.2729, 0.2708, 0.4967], ["N", "2i", 0.2917, 0.0438, 0.3952], ["N", "2i", 0.3359, 0.5847, 0.5973]], "relaxed_in": "r²SCAN+rVV10", "before_relaxation": {"source": "a measured one from the Crystallography Open Database", "space_group": "P-1", "cell": {"a": 5.473, "b": 9.127, "c": 13.381, "alpha": 98.08, "beta": 101.79, "gamma": 96.27}, "sites": [["C", "2i", 0.0039, 0.2689, 0.2154], ["C", "2i", 0.0496, 0.2219, 0.0328], ["C", "2i", 0.1315, 0.739, 0.8977], ["C", "2i", 0.171, 0.5772, 0.653], ["C", "2i", 0.2278, 0.5919, 0.915], ["C", "2i", 0.3132, 0.8099, 0.297], ["C", "2i", 0.3137, 0.0658, 0.7939], ["C", "2i", 0.3355, 0.8148, 0.6896], ["C", "2i", 0.3712, 0.1894, 0.4258], ["C", "2i", 0.3979, 0.2173, 0.8172], ["C", "2i", 0.3978, 0.9656, 0.324], ["C", "2i", 0.4122, 0.9721, 0.7233], ["C", "2i", 0.4145, 0.7208, 0.2285], ["C", "2i", 0.4405, 0.7357, 0.6169], ["H", "2i", 0.033, 0.7917, 0.0425], ["H", "2i", 0.034, 0.8447, 0.4993], ["H", "2i", 0.053, 0.4847, 0.6518], ["H", "2i", 0.082, 0.1765, 0.2249], ["H", "2i", 0.086, 0.5098, 0.8998], ["H", "2i", 0.111, 0.1258, 0.0456], ["H", "2i", 0.135, 0.3583, 0.234], ["H", "2i", 0.168, 0.1427, 0.5847], ["H", "2i", 0.176, 0.0234, 0.8256], ["H", "2i", 0.188, 0.767, 0.3351], ["H", "2i", 0.198, 0.3048, 0.0476], ["H", "2i", 0.286, 0.8217, 0.9142], ["H", "2i", 0.316, 0.2852, 0.8638], ["H", "2i", 0.316, 0.5985, 0.9872], ["H", "2i", 0.338, 0.3668, 0.5163], ["H", "2i", 0.351, 0.6103, 0.2119], ["H", "2i", 0.353, 0.5703, 0.8716], ["N", "2i", 0.099, 0.2104, 0.548], ["N", "2i", 0.1609, 0.7105, 0.7122], ["N", "2i", 0.2747, 0.2716, 0.4961], ["N", "2i", 0.2913, 0.0446, 0.3959], ["N", "2i", 0.3374, 0.5866, 0.5947]]}}, "values": {"formation_energy_eV_per_atom": -0.058, "energy_above_hull_meV_per_atom": 163, "cohesive_energy_eV_per_atom": 4.82, "band_gap_eV": 2.93, "gap_is_direct": true, "least_direct_gap_eV": 2.93, "density_g_per_cm3": 1.39, "volume_Å3_per_atom": 8.5, "magnetic_order": "none", "covalent_groups_of_non_metals_per_formula_unit": {"C14H17N5": 1}, "dimensions_of_bonding": 0, "is_polar": false, "nearest_neighbours_Å": {"H–N": 1.02, "C–H": 1.08, "C–N": 1.31, "C–C": 1.38}, "neighbours": {"C1": "2 H at 1.09 Å (107° apart), 1 N at 1.45 Å and 1 C at 1.53 Å (N–C–C 114°)", "C2 and C5": "3 H at 1.09 Å and 1 C at 1.52 Å", "C3": "1 H at 1.10 Å and 3 C (2 at 1.52 and 1 at 1.53 Å)", "C4": "1 H at 1.08 Å and 2 N at 1.31 and 1.37 Å (N–C–N 113°)", "C6, C7, C10 and C13": "1 H at 1.08 to 1.09 Å and 2 C at 1.38 to 1.41 Å (C–C–C 120 to 121°)", "C8, C11 and C14": "1 N at 1.37 to 1.38 Å and 2 C at 1.39 to 1.44 Å", "C9": "2 N at 1.32 and 1.35 Å and 1 C at 1.43 Å", "C12": "3 C (1 at 1.41, 1 at 1.42 and 1 at 1.44 Å)", "H1, H3, H4, H5, H6, H7, H9, H10, H11, H12, H13, H14, H16 and H17": "1 C at 1.08 to 1.10 Å", "H2 and H8": "1 N at 1.02 Å", "H15": "1 N at 1.02 Å, facing 1 N at 1.96 Å (N–H···N 156°)", "N1": "2 H at 1.02 Å (105° apart) and 1 N at 1.40 Å", "N2": "3 C (1 at 1.37, 1 at 1.38 and 1 at 1.45 Å)", "N3": "1 H at 1.02 Å, 1 C at 1.35 Å and 1 N at 1.40 Å (C–N–N 124°)", "N4 and N5": "2 C at 1.31 to 1.37 Å (104 to 119° apart)"}, "lowest_mixture_of_other_formulas": [{"formula": "NH3", "space_group": "P2_13", "share_of_atoms": 0.556, "formation_energy_eV_per_atom": -0.365, "structure_is_from": "the Materials Project"}, {"formula": "C", "share_of_atoms": 0.375}, {"formula": "CH4", "space_group": "I-43m", "share_of_atoms": 0.069, "formation_energy_eV_per_atom": -0.258, "structure_is_from": "the Materials Project"}], "energy_above_that_mixture_meV_per_atom": 163}, "measured": ["Measured at 100 K: a = 5.473 Å, b = 9.127 Å, c = 13.381 Å, α = 98.08°, β = 101.79° and γ = 96.27° (Loh et al., Acta Crystallographica E, 2011; COD 2229108). The relaxed volume is 4.6% smaller. In the measured cell, the relaxed fractional coordinates put every atom but H within 0.08 Å of its measured place, and every H within 0.20 Å. A measured place of H is often rough, above all where it was found with X-rays, which hardly see H and put it too near the atom that it is bonded to."], "notes_on_the_results": {"notes": ["DFT reaches this structure both by itself and after a learned potential has taken the relaxation's first steps. No distortion of lower symmetry was looked for, except any that an order of spins or orbitals brings, so the crystal may be unstable against one.", "The strongest bonds, judged by their lengths, form separate C₁₄H₁₇N₅ groups, and the shortest contact between those is H–N at 1.96 Å. Between atoms other than H it is N–N at 2.92 Å.", "No moments survive from a start with parallel spins.", "The band gap is direct, at the zone-boundary point k = (0.5, −0.5, 0). Here k is in the reciprocal axes of the conventional cell."]}, "run_times": {"relaxation_and_ground_state": ["The learned potential PET-MAD, first guess at the structure, which DFT may not use (72 atoms): 52 s on 4 vCPUs (AMD EPYC).", "r²SCAN+rVV10 single point, 2 runs (72 atoms, 16 k-points, spin-polarised): 13 to 22 s each on 16 vCPUs.", "r²SCAN+rVV10 relaxation, 4 runs (72 atoms): from 12 s (20 k-points, 2 steps) to 30 s (16 k-points, 13 steps) on 16 vCPUs (AMD EPYC), summing to 90 s.", "r²SCAN+rVV10 single point with band energies, 2 runs (72 atoms, 20 k-points): 9 s (bands at 7 k-points) and 24 s (bands at 81 k-points) on 16 vCPUs (AMD EPYC).", "Together these used 46 vCPU-minutes."]}}